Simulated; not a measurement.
{"formula": "MgSi(BO3)2", "space_group": "R-3", "property": "band gap", "method": {"name": "HSE06, without phonons or spin–orbit coupling, but for the values that name the coupling", "program": "dft"}, "notes": ["HSE06's band edges were sought on its k-mesh, at points where the ground state's bands lie at or near their edges, and where its own levels pointed to a narrower gap. So a place that symmetry doesn't fix is usually taken from those bands, and is only rough.", "Coordinates of k are in the reciprocal axes of the conventional cell."], "structure": {"cell": {"a": 4.486, "c": 14.096}, "sites": [["Mg", "3a", 0, 0, 0], ["Si", "3b", 0, 0, 0.5], ["B", "6c", 0, 0, 0.2388], ["O", "18f", 0.0106, 0.3794, 0.9079]], "relaxed_in": "r²SCAN", "starting_structure": "a calculated one from the Alexandria database"}, "values": {"band_gap_eV": 7.8, "gap_type": "indirect", "valence_top_at": "Γ", "conduction_bottom_at": "zone-boundary point k = (0, 0, 1.5)", "least_direct_gap_eV": 8.05, "least_direct_gap_at": "near k = (0.02, 0.01, 0.86)", "band_gap_with_spin_orbit_eV": 7.79}, "ground_state": {"method": "r²SCAN", "program": "dft", "energy_above_hull_meV_per_atom": 61, "band_gap_eV": 6.69, "magnetic_order": "none"}, "notes_on_the_results": {"notes": ["The gap with spin–orbit coupling is HSE06's, less the 0.01 eV that the coupling takes from the gap in r²SCAN on this structure."], "on_the_method": {"known_error": "In our tests on 19 crystals other than halides to which it gave over 6 eV, HSE06 missed the measured gap, mostly an edge of absorption, by 0.65 eV on average, and was usually too narrow."}}, "run_times": {"this_property": ["HSE06 single point with band energies (10 atoms, 81 k-points, bands at 5 k-points): 13 s on 16 vCPUs (AMD EPYC).", "r²SCAN+SOC single point with band energies (10 atoms, 100 k-points, with a search for the band edges over many further k-points): 5 s on 16 vCPUs (AMD EPYC).", "Together these used 4.8 vCPU-minutes.", "Of these, the runs added for a study of the band edges with spin–orbit coupling (methods run: r²SCAN+SOC) used 80 vCPU-seconds.", "A calculation may also rest on runs that weren't added for it."]}}